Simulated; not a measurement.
{"formula": "MgRh2As", "space_group": "P4/mmm", "property": "optical response and colour of a metal", "method": {"name": "r²SCAN", "program": "dft", "known_error": "In our tests on 21 metals, its reflectance near 633 nm missed the measured one by 4 percentage points in the median, but by 19 to 28 in copper, TiN and AuAl₂, and in an earlier test by 38 in VN."}, "notes": ["The spectrum is that of independent particles, without local fields or spin–orbit coupling. The free electrons' damping isn't calculated, but taken as 0.1 eV. The transitions between bands are smeared by 0.1 eV, and their lifetimes, which would smooth peaks and dips, are left out.", "A reflectance is a flat surface's at normal incidence, and the colour is that of its mirror reflection in daylight. They and ε are means over polarisations. The film is free-standing and has that mean ε, and the sunlight is AM1.5G. The sphere is far smaller than the wavelength, and a value for a range is a mean over photon energy. The dip is the lowest clear local minimum from 390 to 750 nm, and its place is only rough.", "The lowest plasmon is taken as the first energy at which ε₁ rises through zero with an ε₂ under 2, or under 5 if that zero is sharp. The strongest peak of energy loss can lie far higher. Over 8 eV ε₁ often grazes zero, so the plasmon can be many eV wide, and another zero could have counted. Its energy hasn't been tested against measurement."], "structure": {"cell": {"a": 4.09, "c": 3.41}, "sites": [["Mg", "1a", 0, 0, 0], ["Rh", "2e", 0, 0.5, 0.5], ["As", "1c", 0.5, 0.5, 0]], "relaxed_in": "r²SCAN", "starting_structure": "a calculated one from the Alexandria database"}, "values": {"unscreened_plasma_energy_of_free_electrons_eV": 5.82, "least_unscreened_plasma_energy_over_polarisations_eV": 4.99, "polarisation_of_plasmon_and_onset": "along c", "lowest_plasmon_eV": 10.88, "interband_onset_eV": null, "reflectance_percent": {"450 nm": 61, "550 nm": 55, "633 nm": 52, "650 nm": 51}, "permittivity_at_633_nm": {"ε1": 4.3, "ε2": 21}, "dip_in_reflectance": {"wavelength_nm": 680, "reflectance_percent": 51}, "interband_ε2": {"0.5 eV": 26, "0.75 eV": 30, "1 eV": 24, "1.25 eV": 20, "1.5 eV": 18, "2 eV": 21, "3 eV": 12, "5 eV": 7.1}, "colour_CIELAB": {"L*": 79, "a*": 0, "b*": -5, "C*": 5}, "sunlight_absorbed_by_an_opaque_piece_percent": 40, "daylight_through_a_10_nm_film_percent": 20, "width_of_hyperbolic_range_eV": 0.0, "absorption_of_a_small_sphere_in_water_um2_per_um3": {"400 to 700 nm": 14, "700 to 1350 nm": 5.8}, "mean_interband_ε2_from_800_to_2500_nm": 24}, "ground_state": {"method": "r²SCAN", "program": "dft", "energy_above_hull_meV_per_atom": 119, "magnetic_order": "none"}, "notes_on_the_results": {"notes": ["The free electrons' plasma energy is 5.82 eV (5.0 across c and 7.2 along c). The plasmon is given for light polarised along c, where the crystal conducts best. That polarisation's ε₁ first rises through zero at 4.73 eV, but with an ε₂ of 6.1 that is too damped to count as a plasmon. The lowest zero that is sharp, or has little loss, is the plasmon at 10.88 eV.", "Up to 8 eV, the mean ε₂ of the transitions between bands has local peaks of 30 at 0.7 eV and 23 at 2.3 eV. For light polarised along c, the ε₂ of the transitions between bands is already over 1 at 0.3 eV, the lowest energy that is looked at, so no onset is given. A clear window, in which it stays under 1 just above the plasmon, is looked for only where the plasmon lies under 5 eV.", "At 633 nm, by axis, ε is 6.8 + 22i across c and −0.62 + 20i along c. Depending on the polarisation, it reflects 51% across c and 54% along c, a contrast of 2 points by the unrounded values.", "The absorption of a small sphere of it in water has no strong, clear peak between 0.5 and 5 eV, but rises to 54 μm² per μm³ by 5 eV. The sphere's plasmon needs ε₁ near −3.5 and a small ε₂.", "From 6.29 eV to 8 eV, the highest that is looked at, ε₁ is negative for one polarisation and positive for another, and that is the widest of several such stretches. But to count as hyperbolic it has to be larger in size than ε₂ in both, and no such range is 0.05 eV wide. Within that stretch it comes nearest at 7.04 eV, where ε is 1.2 + 5.9i across c and −1.9 + 4.9i along c."]}, "run_times": {"this_property": ["r²SCAN single point with independent-particle optics (4 atoms, 1,008 k-points, 252-point k-mesh for the optics, 60 bands, k·p interpolation between the k-points): 38 s on 4 vCPUs (AMD EPYC)."]}}